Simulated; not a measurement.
{"formula": "NaTl3Cl6", "space_group": "P2_1/c", "property": "refractive index and optical absorption", "method": {"name": "r²SCAN+rVV10 by independent particles, moved to HSE06's gap, without excitons, local fields, phonons or spin–orbit coupling", "program": "dft", "known_error": "In our tests on 54 crystals with direct gaps over 1.2 eV, it missed the refractive index measured below the gap by 3% on average, while Abbe numbers were about a quarter too high, and absorption near the edge was often only half the measured."}, "notes": ["If p, d or f levels of Tl form a band edge, spin–orbit coupling mixes them, which can brighten a weak or forbidden transition, though not one that parity forbids.", "The onsets share the error of HSE06's gap. In our tests on 150 semiconductors to which it gave 1 to 4 eV, HSE06 missed the measured gap by 0.3 eV on average, and was up to about 1 eV too narrow in ionic ones.", "The remaining notes are on the crystal's structure and ground state.", "The gap of a halide in r²SCAN+rVV10 is typically 25 to 35% too narrow, by our tests."], "structure": {"cell": {"a": 7.05, "b": 7.496, "c": 12.489, "beta": 123.75}, "sites": [["Na", "2a", 0, 0, 0], ["Tl", "2d", 0.5, 0, 0.5], ["Tl", "4e", 0.2254, 0.0747, 0.7502], ["Cl", "4e", 0.1567, 0.1859, 0.4615], ["Cl", "4e", 0.279, 0.7042, 0.4622], ["Cl", "4e", 0.3387, 0.0092, 0.2556]], "relaxed_in": "r²SCAN+rVV10", "starting_structure": "a calculated one from the Alexandria database"}, "values": {"refractive_index_at_long_wavelengths": 1.97, "electronic_permittivity": 3.86, "refractive_index_at_589_nm": 2.04, "birefringence_at_long_wavelengths": 0.006, "birefringence_at_589_nm": 0.01, "abbe_number": 16, "onset_of_direct_absorption_at_1_per_μm_eV": 3.01, "onset_above_band_gap_eV": 0.27, "onset_of_direct_absorption_at_10_per_μm_eV": 4.01, "direct_absorption_at_589_nm_per_μm": 0, "efficiency_of_an_ideal_solar_cell_0.5_μm_thick_by_direct_absorption_percent": 4.3}, "ground_state": {"method": "r²SCAN+rVV10", "program": "dft", "energy_above_hull_meV_per_atom": 1, "magnetic_order": "none"}, "notes_on_the_results": {"notes": ["Every transition is moved up by 0.64 eV, which makes the least direct gap 2.81 eV, as in HSE06. The band gap in HSE06 is 2.74 eV, and without phonons nothing is absorbed between the two.", "The transition across r²SCAN+rVV10's least direct gap, at Γ, is weak: its Kane energy 2|p|²/m is 0.09 eV, as a mean over polarisations. The first transition at that point whose mean Kane energy is 1 eV or more lies 1.08 eV higher.", "The polarisations' onsets lie close together: their spread, from where one reaches 1 per μm to where all do, is 0.06 eV.", "Up to 10 eV, the mean ε₂, smoothed by 0.1 eV, has peaks of 0.72 at 3.3 eV, 2.2 at 4.3 eV, 8.1 at 5.9 eV and 6.7 at 7.0 eV.", "Sunlight (AM1.5G) offers 3.6 mA/cm² above the band gap of 2.74 eV, of which a film 500 nm thick on a mirror, with no reflection at its front, absorbs 1.9 by direct transitions. With only the radiative loss of a perfect absorber with that gap, a film's efficiency would be 4.3%."]}, "run_times": {"this_property": ["HSE06 single point with band energies (20 atoms, 24 k-points, bands at 5 k-points): 55 s on 32 vCPUs (Intel Xeon).", "r²SCAN+rVV10 single point with independent-particle optics (20 atoms, 36 k-points, 18-point k-mesh for the optics, 188 bands, k·p interpolation between the k-points): 52 s on 16 vCPUs (Intel Xeon).", "r²SCAN+rVV10 single point with independent-particle optics (20 atoms, 36 k-points, 1 k-point for the optics, 37 empty bands): 25 s on 16 vCPUs (Intel Xeon).", "Together these used 50 vCPU-minutes."]}}